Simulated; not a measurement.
{"material": "amorphous SiO₂/largely crystalline HfO₂ with an oxide layer of 50% B and 50% Ce", "family": "dipole layers between amorphous silica and largely crystalline hafnia", "design": {"dopant": "B", "codopant": "Ce", "share": 50}, "added_cations_1e14_per_cm2": {"B": 3.63, "Ce": 3.63}, "method": "Learned potentials made this structure. NEP89 quenched the two films, and PET-MAD relaxed them, and then, with every mass set to 25 u, melted the middle of the stack at 5000 K, held it at 3200 K for 4.5 ps, cooled it to 1400 K in 9 ps and then to 100 K, and relaxed it. r²SCAN at 500 eV (PAW, Γ point, dipole correction) then relaxed it for up to 12 steps, towards 0.12 eV/Å. Atoms tagged 0 stayed where the potentials put them, and those tagged 2 moved as one body. The undoped stacks' and crystalline oxides' values were calculated beforehand in the DFT code, with the same PAW files. A threshold shift is the vacuum step of a blank, which is the same stack with a layer of HfO₂, less this stack's.", "check_against_measurements": "This method missed its check: for six elements, differences between mean shifts were 0.32 V off, where 0.25 was allowed and predicting no change gives 0.44. That supports a large change's direction, and not its size. The other quantities are unchecked. No measured shift was compared for B. No measured shift was compared for Ce.", "limits": "There is no silicon channel, gate metal or fixed charge, and the layer was put at the interface by hand. The potentials have no explicit long-range electrostatics. PET-MAD's energies favour large dipoles more than r²SCAN's do, so it probably exaggerates differences between layers. The slab's free faces can set its gap. The melt's height is fixed by an assumed volume for each oxide, which the added thickness mostly repeats.", "note": "This is one small glass. Its step scatters from glass to glass by 0.6 to 1.2 V, depending on the layer, so only the mean of many is a prediction. A state's shares are as the DFT code divides it among the atoms, and another division would give other shares.", "zero_of_the_shifts": "The blank only adds HfO₂ to HfO₂, which should shift nothing, yet its vacuum step lies 0.26 ± 0.05 V from that of the stack with no layer, for an unknown cause. So the zero of these shifts is unsure by about that much, and those from the blank were mostly more negative than the measured ones.", "threshold_shift_of_all_cells_V": {"mean": -0.518, "standard_error": 0.064, "cells": 124, "mean_from_the_stack_with_no_layer": -0.257}, "r2SCAN": {"vacuum_step_hafnia_less_silica_eV": -1.061, "slab_gap_eV": 1.201, "highest_filled_state_shares": {"O": 0.94, "Si": 0.0, "Hf": 0.03, "Ce": 0.03, "B": 0.0}, "lowest_empty_state_shares": {"O": 0.04, "Si": 0.0, "Hf": 0.0, "Ce": 0.95, "B": 0.0}, "threshold_shift_V": 0.095, "largest_force_left_eV_per_angstrom": 0.115, "dopants": {"B": {"effective_coordination_number": 2.98, "oxygen_bond_angstrom": 1.372, "share_of_its_oxygens_on_Si": 0.33, "share_of_its_oxygens_on_Hf": 0.5}, "Ce": {"effective_coordination_number": 4.22, "oxygen_bond_angstrom": 2.199, "share_of_its_oxygens_on_Si": 0.32, "share_of_its_oxygens_on_Hf": 0.63}}, "Si_O_Si_bridges": 43, "oxygens_on_one_Si": 10, "O_O_bonds": 0}, "HSE06_on_that_structure": {"vacuum_step_hafnia_less_silica_eV": -1.109, "slab_gap_eV": 2.549}, "structure_from_the_learned_potentials": {"cell_angstrom": [10.5, 10.5, 29.0], "elements": "O Si Si Si O O O Si O O O O O O O Si O O Si Si O O Si O O Si O O Si O Si O Si O Si O O O Si O O O O O Si Si O O O Si O O O O Si O O Si O O O O O Si O Si O Si Si Si O O O O Hf O O O Hf Hf O Hf O Hf Hf O O Hf O O O O Hf O O O O Hf Hf O O O Hf O O Hf O O O O Hf O Hf Hf O O Hf Hf Hf O O O O O O O O O Hf O O Hf Hf Hf Hf O O O O Hf O O O O Ce Ce B Ce B O Ce O O O O O O O O O O O B O O B", "tags": "0001010110010101001110110111000101111000000100001001010101111010110001011212121111122222121211121222222211212221121212112122121111212212112221111111111111111111111111", "positions_angstrom": [[7.743, 0.365, 5.474], [9.655, 6.299, 8.093], [7.18, 1.645, 6.349], [9.227, 6.796, 11.191], [1.966, 5.513, 5.676], [2.437, 3.388, 9.571], [10.245, 7.582, 7.308], [2.612, 9.688, 10.186], [2.64, 0.794, 10.431], [6.762, 8.245, 5.279], [7.498, 1.3, 7.927], [1.099, 1.211, 12.915], [8.402, 5.485, 7.442], [7.535, 9.955, 12.762], [0.429, 5.288, 8.014], [10.281, 1.454, 11.976], [3.124, 0.401, 6.7], [3.268, 7.054, 7.438], [4.654, 3.095, 13.301], [4.179, 7.33, 10.844], [8.357, 5.718, 12.045], [9.973, 4.476, 5.722], [7.989, 6.013, 13.61], [8.438, 7.566, 13.806], [5.882, 6.712, 7.267], [1.564, 7.66, 12.045], [8.493, 8.218, 11.139], [7.298, 10.207, 10.045], [1.796, 0.036, 7.57], [5.55, 1.588, 6.15], [4.544, 6.226, 8.025], [1.505, 9.031, 11.178], [3.195, 3.532, 8.117], [9.33, 6.439, 9.639], [4.955, 6.06, 13.27], [5.772, 2.202, 12.518], [6.06, 9.265, 17.941], [1.057, 1.199, 8.465], [6.973, 10.341, 8.476], [4.412, 6.795, 5.14], [4.245, 4.676, 7.642], [9.366, 8.758, 5.288], [4.045, 2.17, 8.225], [4.688, 6.466, 9.59], [7.913, 9.271, 5.869], [8.308, 4.665, 6.045], [7.144, 5.593, 5.241], [2.264, 9.379, 8.616], [5.24, 7.075, 12.025], [2.872, 6.86, 5.86], [5.365, 10.351, 8.118], [4.016, 8.915, 10.518], [7.734, 9.245, 7.517], [7.501, 2.486, 17.549], [6.051, 6.814, 5.655], [0.387, 2.32, 10.74], [7.751, 3.126, 6.019], [8.264, 9.777, 11.281], [9.916, 2.518, 17.565], [1.181, 0.606, 16.721], [6.368, 8.921, 14.848], [1.903, 3.441, 7.105], [0.169, 6.888, 11.917], [0.908, 4.65, 6.582], [2.743, 6.768, 11.365], [7.793, 8.996, 14.149], [0.64, 10.018, 6.599], [0.274, 8.526, 6.108], [4.538, 0.976, 7.268], [1.651, 1.962, 9.804], [1.712, 7.989, 5.47], [9.009, 2.146, 12.693], [8.648, 3.655, 19.822], [2.053, 5.826, 22.039], [10.343, 2.45, 19.662], [10.026, 2.331, 21.832], [3.398, 8.861, 15.235], [2.054, 9.326, 22.042], [3.834, 2.69, 19.933], [5.334, 5.612, 19.283], [8.897, 9.265, 17.835], [9.421, 5.672, 19.849], [8.767, 7.762, 19.957], [3.519, 9.325, 23.439], [6.184, 0.582, 22.337], [7.299, 2.333, 22.04], [4.771, 5.831, 21.855], [6.184, 7.58, 22.337], [5.167, 2.134, 18.605], [4.814, 0.579, 23.812], [1.921, 7.989, 13.603], [7.63, 4.082, 23.856], [9.77, 9.546, 19.689], [5.706, 0.915, 15.759], [9.793, 5.674, 17.813], [7.296, 9.332, 22.042], [3.116, 8.437, 19.798], [3.519, 2.325, 23.439], [8.776, 2.33, 23.42], [10.068, 7.581, 23.787], [7.628, 0.583, 23.855], [10.025, 5.83, 21.832], [3.518, 5.825, 23.437], [4.771, 9.331, 21.856], [0.682, 7.135, 20.14], [2.124, 0.25, 18.59], [2.371, 7.575, 23.855], [5.927, 7.656, 20.05], [2.371, 4.075, 23.855], [4.815, 7.577, 23.812], [0.94, 0.576, 22.32], [3.33, 2.646, 16.531], [5.045, 9.613, 16.186], [0.939, 4.075, 22.317], [6.212, 0.497, 20.283], [2.371, 0.575, 23.86], [1.393, 2.788, 16.562], [8.776, 5.829, 23.419], [5.211, 2.702, 16.644], [5.704, 4.594, 17.395], [10.07, 4.077, 23.788], [7.441, 5.836, 18.912], [10.067, 0.58, 23.788], [4.815, 4.079, 23.813], [0.576, 4.258, 20.209], [4.772, 2.332, 21.856], [1.304, 2.805, 14.618], [8.939, 9.841, 14.931], [4.793, 9.528, 19.628], [4.234, 6.768, 18.069], [2.054, 2.324, 22.041], [7.437, 7.904, 18.416], [0.939, 7.576, 22.317], [8.775, 9.33, 23.42], [7.128, 2.193, 19.564], [7.298, 5.831, 22.04], [3.876, 6.752, 14.245], [8.8, 0.927, 19.636], [7.629, 7.58, 23.854], [6.184, 4.081, 22.338], [10.024, 9.33, 21.832], [3.476, 0.659, 20.084], [0.717, 0.543, 20.209], [1.878, 2.336, 18.763], [0.051, 9.259, 16.301], [7.715, 5.09, 16.664], [0.422, 5.85, 16.989], [2.314, 6.83, 18.831], [8.719, 2.323, 16.89], [8.67, 5.06, 14.701], [7.331, 1.722, 13.9], [0.856, 9.168, 18.433], [5.953, 3.826, 20.264], [7.524, 7.082, 16.601], [0.772, 7.123, 16.622], [6.401, 5.882, 13.97], [8.662, 2.233, 15.555], [9.661, 0.077, 11.332], [3.233, 2.298, 13.315], [4.426, 4.612, 12.756], [5.527, 3.306, 14.704], [1.249, 4.794, 16.834], [1.887, 2.122, 13.614], [3.521, 4.662, 19.566], [3.769, 10.052, 17.754], [3.09, 7.878, 14.371]]}, "structure_after_r2SCAN": {"cell_angstrom": [10.5, 10.5, 29.0], "elements": "O Si Si Si O O O Si O O O O O O O Si O O Si Si O O Si O O Si O O Si O Si O Si O Si O O O Si O O O O O Si Si O O O Si O O O O Si O O Si O O O O O Si O Si O Si Si Si O O O O Hf O O O Hf Hf O Hf O Hf Hf O O Hf O O O O Hf O O O O Hf Hf O O O Hf O O Hf O O O O Hf O Hf Hf O O Hf Hf Hf O O O O O O O O O Hf O O Hf Hf Hf Hf O O O O Hf O O O O Ce Ce B Ce B O Ce O O O O O O O O O O O B O O B", "tags": "0001010110010101001110110111000101111000000100001001010101111010110001011212121111122222121211121222222211212221121212112122121111212212112221111111111111111111111111", "positions_angstrom": [[7.743, 0.365, 5.474], [9.655, 6.299, 8.093], [7.18, 1.645, 6.349], [9.216, 6.849, 11.193], [1.966, 5.513, 5.676], [2.417, 3.384, 9.565], [10.245, 7.582, 7.308], [2.597, 9.702, 10.187], [2.599, 0.807, 10.449], [6.762, 8.245, 5.279], [7.498, 1.3, 7.927], [1.036, 1.326, 12.938], [8.402, 5.485, 7.442], [7.33, 10.035, 12.697], [0.429, 5.288, 8.014], [10.202, 1.542, 12.016], [3.124, 0.401, 6.7], [3.268, 7.054, 7.438], [4.522, 3.218, 13.477], [4.188, 7.358, 10.835], [8.332, 5.906, 12.187], [9.973, 4.476, 5.722], [7.985, 6.262, 13.74], [8.314, 7.855, 13.969], [5.882, 6.712, 7.267], [1.563, 7.648, 12.0], [8.531, 8.29, 11.178], [7.285, 10.223, 10.039], [1.796, 0.036, 7.57], [5.55, 1.588, 6.15], [4.544, 6.226, 8.025], [1.484, 9.033, 11.161], [3.195, 3.532, 8.117], [9.276, 6.454, 9.641], [4.94, 6.151, 13.308], [5.612, 2.262, 12.729], [5.604, 9.22, 18.011], [1.057, 1.199, 8.465], [6.973, 10.341, 8.476], [4.412, 6.795, 5.14], [4.245, 4.676, 7.642], [9.366, 8.758, 5.288], [4.045, 2.17, 8.225], [4.715, 6.494, 9.587], [7.913, 9.271, 5.869], [8.308, 4.665, 6.045], [7.144, 5.593, 5.241], [2.264, 9.379, 8.616], [5.232, 7.129, 12.043], [2.872, 6.86, 5.86], [5.365, 10.351, 8.118], [4.009, 8.943, 10.52], [7.734, 9.245, 7.517], [7.086, 2.448, 17.651], [6.051, 6.814, 5.655], [0.324, 2.331, 10.732], [7.751, 3.126, 6.019], [8.203, 9.832, 11.311], [9.504, 2.458, 17.671], [0.706, 0.538, 16.773], [5.979, 8.993, 14.742], [1.903, 3.441, 7.105], [0.177, 6.864, 11.866], [0.908, 4.65, 6.582], [2.752, 6.774, 11.322], [7.431, 9.199, 14.152], [0.64, 10.018, 6.599], [0.274, 8.526, 6.108], [4.538, 0.976, 7.268], [1.61, 1.971, 9.814], [1.712, 7.989, 5.47], [8.935, 2.209, 12.781], [8.202, 3.6, 19.894], [1.573, 5.772, 22.097], [9.917, 2.378, 19.745], [9.546, 2.277, 21.89], [3.137, 8.797, 15.355], [1.574, 9.272, 22.1], [3.351, 2.634, 19.981], [4.872, 5.539, 19.334], [8.367, 9.243, 17.894], [8.937, 5.59, 19.891], [8.319, 7.704, 20.006], [3.039, 9.271, 23.497], [5.704, 0.528, 22.395], [6.819, 2.279, 22.098], [4.291, 5.777, 21.913], [5.704, 7.526, 22.396], [4.754, 2.114, 18.695], [4.334, 0.525, 23.87], [1.878, 7.942, 13.559], [7.15, 4.028, 23.914], [9.279, 9.515, 19.768], [5.389, 0.961, 15.763], [9.272, 5.634, 17.84], [6.816, 9.278, 22.1], [2.534, 8.687, 19.544], [3.039, 2.271, 23.497], [8.296, 2.276, 23.478], [9.588, 7.527, 23.845], [7.148, 0.529, 23.913], [9.544, 5.776, 21.89], [3.038, 5.771, 23.495], [4.291, 9.277, 21.914], [0.267, 7.098, 20.187], [1.725, 0.09, 18.664], [1.891, 7.521, 23.914], [5.432, 7.619, 20.106], [1.891, 4.021, 23.913], [4.334, 7.523, 23.87], [0.459, 0.522, 22.378], [2.925, 2.704, 16.641], [4.731, 9.658, 16.235], [0.459, 4.021, 22.375], [5.755, 0.454, 20.347], [1.891, 0.521, 23.918], [0.989, 2.769, 16.677], [8.296, 5.775, 23.478], [4.805, 2.652, 16.741], [5.254, 4.56, 17.475], [9.59, 4.023, 23.846], [6.969, 5.782, 18.949], [9.587, 0.526, 23.846], [4.334, 4.025, 23.872], [0.119, 4.201, 20.253], [4.292, 2.278, 21.914], [1.009, 2.811, 14.73], [8.345, 10.245, 15.022], [4.358, 9.526, 19.677], [3.761, 6.754, 18.164], [1.574, 2.27, 22.1], [6.947, 7.825, 18.509], [0.458, 7.522, 22.376], [8.295, 9.276, 23.478], [6.683, 2.166, 19.661], [6.818, 5.777, 22.098], [3.855, 6.804, 14.293], [8.345, 0.878, 19.719], [7.149, 7.526, 23.912], [5.704, 4.027, 22.396], [9.544, 9.276, 21.89], [3.038, 0.629, 20.164], [0.267, 0.464, 20.266], [1.451, 2.238, 18.829], [-0.518, 9.273, 16.413], [7.178, 5.129, 16.53], [-0.106, 5.815, 17.023], [1.826, 6.764, 18.815], [8.302, 2.484, 17.013], [8.676, 5.43, 14.91], [7.228, 1.792, 14.007], [0.287, 9.135, 18.433], [5.499, 3.798, 20.336], [6.948, 7.118, 16.644], [0.259, 7.095, 16.684], [6.39, 5.977, 14.035], [8.248, 2.791, 15.688], [9.585, 0.144, 11.431], [3.063, 2.512, 13.53], [4.416, 4.697, 12.816], [5.362, 3.461, 14.894], [0.771, 4.778, 16.943], [1.714, 2.237, 13.737], [3.052, 4.615, 19.6], [3.433, 10.316, 17.691], [2.971, 7.86, 14.41]]}, "run_times": ["melt and quench of 2 cells with the learned potential PET-MAD, 64 runs (166 atoms): 3,548 to 6,232 s each on 4 vCPUs (AMD EPYC, Intel Xeon).", "r²SCAN relaxation, 127 runs (166 atoms): 503 to 9,206 s each on 16 vCPUs (AMD EPYC, Intel Xeon).", "HSE06 single point, 4 runs (166 atoms): 653 to 1,732 s each on 16 vCPUs (AMD EPYC, Intel Xeon)."]}